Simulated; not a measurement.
{"formula": "La4PSe3", "space_group": "Cmmm", "property": "electric field gradients and quadrupole couplings", "method": {"name": "r²SCAN+rVV10", "program": "dft", "known_error": "In our tests on 74 crystals, 83 quadrupole couplings of various elements lay typically 10% from the measured ones, and within 25% four times in five, though small ones can be far off."}, "notes": ["The gradients are for atoms at rest. Vzz is the tensor's principal value of largest size. A coupling is the size of eQVzz/h, for the isotope's tabulated quadrupole moment Q (Stone, IAEA, INDC(NDS)-0833, 2021). A site's number counts its element's sites in the structure's order."], "caution": "Some of these results are doubtful; see the notes after them.", "values": {"sites": {"La1": {"Vzz_1e21_V_per_m2": 3.49, "asymmetry": 0.05, "Vzz_axis": "along b (towards a neighbouring Se)", "isotope": "139La", "quadrupole_coupling_size_MHz": 17.4, "highest_NQR_line_MHz": 3.72}, "La2": {"Vzz_1e21_V_per_m2": -3.11, "asymmetry": 0.02, "Vzz_axis": "along b (along its bonds to P and Se)", "isotope": "139La", "quadrupole_coupling_size_MHz": 15.5, "highest_NQR_line_MHz": 3.32}, "P": {"Vzz_1e21_V_per_m2": -0.31, "asymmetry": 0.48}, "Se1": {"Vzz_1e21_V_per_m2": 0.85, "asymmetry": 0.8}, "Se2": {"Vzz_1e21_V_per_m2": -0.95, "asymmetry": 0.52}}}, "structure": {"cell": {"a": 8.618, "b": 12.162, "c": 4.277}, "sites": [["La", "4g", 0.2636, 0, 0], ["La", "4j", 0, 0.2581, 0.5], ["P", "2c", 0.5, 0, 0.5], ["Se", "2d", 0, 0, 0.5], ["Se", "4e", 0.25, 0.25, 0]], "relaxed_in": "r²SCAN+rVV10", "starting_structure": "a calculated one from the Open Quantum Materials Database"}, "ground_state": {"method": "r²SCAN+rVV10", "program": "dft", "energy_above_hull_meV_per_atom": 2, "magnetic_order": "none"}, "notes_on_the_results": {"notes": ["At P, Se1 and Se2, a coarser mesh of k-points may change the gradient by up to a quarter, or by 0.04 × 10²¹ V/m² where it is small.", "Where the asymmetry is near 1, Vzz's sign and axis say little."]}, "run_times": {"this_property": ["r²SCAN+rVV10 single point with electric field gradients, 2 runs (8 atoms): 15 s (864 k-points) and 25 s (1,920 k-points) on 16 vCPUs (AMD EPYC)."]}}